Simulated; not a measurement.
{"material": "amorphous La₅₆Al₃₀Hf₁₄ oxide", "family": "amorphous high-κ oxides", "design": {"base": "La", "second": "Al", "second_percent": 30, "third": "Hf", "third_percent": 14, "fourth": null, "fourth_percent": 0, "nitrogen": 0}, "nominal_atomic_percent": {"Al": 11.67, "Hf": 5.45, "La": 21.79, "O": 61.09}, "method": "One cell of this glass, which learned potentials quenched from the melt and DFT then relaxed. One cell's values scatter about the glass's. Springs kept the hot anions from pairing. So fast a quench leaves more disorder than a real glass has, and the composition may really crystallise or unmix. VASP then calculated the cells in r²SCAN+rVV10 at one k-point, without spin. A cell counts as relaxed if no force is over 0.15 eV/Å. A learned potential proposes how the ions follow a strain or a field, and directions in which it slides are pinned. That can leave one cell's modulus a fifth too high. The moduli are Voigt's averages, an upper bound. Neighbours are counted within 1.32 times the cation's usual distance to its three nearest anions, and their means are over the cations. The mean bond length averages each kind of bond's median. The formation energy is from the elements' crystals and molecules, whose runs had their own cutoff and k-meshes, with no correction. The electrons' responses are plain r²SCAN's. The spectrum is of independent electrons on a finer mesh, with the empty bands raised by HSE06's shift. Tauc's line is fitted where α is 30,000 to 200,000 per cm, and no gap is given where it ends well below the cells' lowest transitions. The index is at 633 nm, from ε∞ in a finite field, with that spectrum's dispersion.", "check_against_measurements": {"summary": "Against measurements on dense films and bulk glasses of oxides and oxynitrides, this method's mean error, and its root-mean-square error in a change, were: density 1% low and 5% (45 cases); Young's modulus 18% low and 21% (29 cases); index 1% high and 3% (34 cases); dielectric constant κ 3% low and 37% (76 cases); Tauc gap 13% low and 23% (31 cases, and 1 with no value). Over amorphous materials of all sorts, they were 1% high and 2% for 50 bond lengths, and 1% high and 13% for 53 coordination numbers. No formation energy or thermal conductivity was compared.", "properties": {"density": {"bar": "met", "least_change_taken_as_resolved": "12%"}, "Young's modulus": {"bar": "missed, with an error in a change of 21% (23% among films), against a bar of 11% and 64% for predicting no change", "least_change_taken_as_resolved": "26%"}, "refractive index": {"bar": "missed, with an error in a change of 4.1% among films, against a bar of 3.5% and 19% for predicting no change", "least_change_taken_as_resolved": "7%"}, "dielectric constant κ": {"bar": "missed, with an error in a change of 37% (45% among films), against a bar of 15% and 90% for predicting no change", "least_change_taken_as_resolved": "57%"}, "Tauc gap": {"bar": "missed, with an error in a change of 23%, against a bar of 9% and 39% for predicting no change", "least_change_taken_as_resolved": "26%"}, "mean bond length": {"bar": "missed, with an error in a change of 2.7% among films, against a bar of 2% and 22% for predicting no change", "least_change_taken_as_resolved": "4%"}, "mean coordination number": {"bar": "missed, with an error in a change of 13% (15% among films), against a bar of 10% and 69% for predicting no change", "least_change_taken_as_resolved": "17%"}}}, "known_limit": "In the comparison with measurements, five of nine films with much La or Zr had a calculated κ of 1.6 to 1.8 times the measured one, though two of LaLuO₃ had a third too little. So a rise in κ that comes from adding either may not be real.", "atoms_in_the_cell": {"Al": 11, "Hf": 6, "La": 21, "O": 60}, "density_g_per_cm3": 6.142, "youngs_modulus_gpa": 80.674, "mean_coordination": 6.0, "mean_bond_length_angstrom": 2.289, "formation_energy_ev_per_atom": -3.604, "static_dielectric_constant": 22.468, "refractive_index": 1.987, "tauc_gap_ev": 5.595, "bulk_modulus_gpa": 87.225, "shear_modulus_gpa": 29.971, "electronic_dielectric_constant": 3.844, "hse06_gap_between_levels_at_gamma_ev": 5.165, "failures": [], "structure_from_the_learned_potential": {"cubic_cell_side_angstrom": 11.262, "positions_angstrom": {"Al": [[7.883, 11.025, 5.49], [9.404, 6.028, 3.714], [7.031, 2.654, 6.19], [10.705, 8.067, 2.638], [2.222, 0.373, 5.478], [9.238, 1.317, 7.817], [3.849, 7.015, 0.183], [4.972, 6.276, 6.509], [2.357, 9.106, 9.421], [0.837, 6.153, 5.203], [7.422, 3.215, 9.255]], "Hf": [[11.15, 10.406, 0.0], [2.113, 8.831, 1.744], [8.712, 4.73, 1.405], [6.568, 4.18, 3.912], [5.034, 10.514, 3.68], [10.59, 10.75, 3.703]], "La": [[4.607, 10.852, 11.204], [7.254, 7.859, 5.388], [4.448, 2.207, 8.718], [4.552, 3.72, 0.74], [2.462, 8.601, 5.522], [9.662, 5.394, 7.325], [2.231, 5.411, 8.591], [1.222, 0.962, 8.343], [5.063, 9.401, 7.884], [1.045, 5.031, 2.121], [10.215, 7.063, 10.527], [7.789, 10.538, 9.661], [7.579, 8.38, 1.451], [1.886, 1.424, 1.9], [3.301, 3.714, 5.064], [4.592, 6.845, 3.256], [10.535, 9.081, 7.268], [8.119, 1.208, 1.928], [10.626, 3.273, 10.175], [10.683, 2.827, 4.869], [6.451, 6.258, 9.739]], "O": [[9.095, 2.897, 0.612], [5.683, 0.224, 9.102], [9.134, 6.618, 5.355], [2.478, 6.128, 4.529], [0.158, 0.943, 10.452], [4.06, 1.736, 10.987], [3.137, 8.56, 10.982], [2.998, 8.036, 8.186], [2.193, 3.073, 8.93], [6.996, 9.871, 6.544], [6.833, 0.092, 4.095], [4.26, 0.426, 2.325], [9.416, 9.277, 2.877], [4.608, 7.883, 5.765], [9.811, 11.008, 8.272], [8.113, 3.732, 5.305], [5.415, 7.095, 0.95], [0.797, 9.139, 3.375], [6.223, 8.73, 9.797], [9.466, 10.187, 5.388], [3.922, 5.685, 10.345], [8.05, 1.22, 6.488], [6.236, 6.904, 7.533], [9.51, 6.869, 2.059], [6.192, 8.748, 3.383], [3.548, 9.014, 3.131], [1.907, 10.562, 0.797], [9.91, 4.401, 3.126], [9.44, 1.136, 3.846], [0.005, 5.439, 9.091], [0.377, 4.679, 5.97], [7.067, 3.384, 2.115], [2.163, 3.466, 0.935], [3.081, 10.685, 9.096], [0.612, 9.239, 9.598], [10.541, 2.401, 7.463], [9.372, 9.463, 11.059], [9.274, 7.497, 8.405], [4.616, 4.402, 3.057], [7.626, 5.797, 3.143], [5.815, 5.725, 5.073], [3.882, 5.024, 7.013], [0.707, 7.361, 6.456], [2.729, 6.804, 1.569], [2.582, 1.808, 6.378], [3.762, 10.768, 5.223], [6.058, 3.681, 10.244], [10.749, 0.146, 1.748], [0.277, 8.292, 1.026], [1.433, 3.247, 3.591], [8.546, 4.536, 9.182], [5.628, 2.775, 5.132], [6.942, 10.776, 0.711], [1.303, 10.503, 6.517], [8.039, 6.215, 0.122], [6.494, 3.1, 7.762], [11.19, 6.68, 3.778], [8.422, 1.774, 9.317], [1.067, 0.6, 4.156], [10.604, 5.008, 0.475]]}}, "structure_relaxed_by_dft": {"cubic_cell_side_angstrom": 11.234, "positions_angstrom": {"Al": [[7.893, 10.997, 5.643], [9.351, 6.006, 3.722], [7.036, 2.665, 6.217], [10.64, 8.067, 2.645], [2.204, 0.36, 5.457], [9.256, 1.376, 7.903], [3.837, 7.002, 0.137], [5.03, 6.231, 6.446], [2.335, 9.079, 9.403], [0.815, 6.137, 5.187], [7.416, 3.191, 9.306]], "Hf": [[11.128, 10.376, 11.225], [2.091, 8.775, 1.738], [8.718, 4.746, 1.378], [6.574, 4.098, 3.863], [4.995, 10.45, 3.676], [10.532, 10.733, 3.704]], "La": [[4.579, 10.843, 11.185], [7.273, 7.942, 5.399], [4.406, 2.232, 8.667], [4.428, 3.764, 0.655], [2.458, 8.558, 5.476], [9.603, 5.333, 7.328], [2.225, 5.506, 8.442], [1.201, 0.945, 8.3], [4.993, 9.414, 7.85], [1.03, 5.033, 2.179], [10.185, 7.078, 10.481], [7.748, 10.462, 9.52], [7.537, 8.387, 1.409], [1.828, 1.41, 1.835], [3.335, 3.683, 5.03], [4.614, 6.79, 3.205], [10.508, 9.038, 7.254], [8.236, 1.223, 1.746], [10.995, 3.35, 10.289], [10.652, 2.795, 4.869], [6.465, 6.233, 9.668]], "O": [[9.213, 2.938, 0.576], [5.614, 0.249, 9.059], [9.079, 6.622, 5.355], [2.456, 6.098, 4.5], [0.268, 0.934, 10.457], [3.951, 1.764, 10.981], [3.125, 8.551, 10.954], [2.99, 8.014, 8.167], [2.156, 3.122, 8.896], [7.161, 9.839, 6.828], [6.733, 11.169, 4.347], [4.216, 0.399, 2.33], [9.359, 9.294, 2.858], [4.642, 7.863, 5.754], [9.905, 11.037, 8.261], [8.115, 3.742, 5.324], [5.394, 7.026, 0.917], [0.775, 9.125, 3.38], [6.129, 8.705, 9.752], [9.44, 10.139, 5.391], [3.883, 5.683, 10.251], [8.1, 1.264, 6.541], [6.324, 6.827, 7.443], [9.428, 6.886, 2.096], [6.163, 8.687, 3.338], [3.518, 8.958, 3.133], [1.898, 10.502, 0.792], [9.925, 4.397, 3.132], [9.365, 1.132, 3.817], [0.043, 5.474, 9.073], [0.345, 4.657, 5.924], [7.131, 3.323, 2.079], [1.75, 3.427, 0.734], [3.034, 10.661, 9.058], [0.592, 9.169, 9.584], [10.521, 2.493, 7.52], [9.322, 9.485, 11.009], [9.218, 7.491, 8.38], [4.626, 4.305, 2.975], [7.609, 5.71, 3.116], [5.778, 5.663, 4.98], [3.925, 4.995, 6.97], [0.742, 7.307, 6.478], [2.718, 6.75, 1.522], [2.59, 1.795, 6.356], [3.733, 10.702, 5.231], [6.041, 3.666, 10.287], [10.726, 0.164, 1.736], [0.244, 8.285, 1.038], [1.518, 3.213, 3.549], [8.463, 4.569, 9.164], [5.645, 2.731, 5.139], [6.886, 10.754, 0.678], [1.287, 10.453, 6.488], [8.024, 6.24, 0.111], [6.483, 3.096, 7.793], [11.135, 6.692, 3.783], [8.342, 1.703, 9.372], [1.022, 0.616, 4.163], [10.6, 5.124, 0.515]]}}, "run_times": ["melt and quench on the learned potential PET-MAD-S 1.6 (with VASP's single points, to correct its pressure), 6 runs (98 to 103 atoms): 7,008 to 8,843 s each on 4 vCPUs (AMD EPYC).", "r²SCAN+rVV10 relaxation in VASP, 6 runs (98 to 103 atoms): 490 to 2,051 s each on 16 vCPUs (AMD EPYC).", "r²SCAN response to a field in VASP, 4 runs (98 to 103 atoms): 2,110 to 4,389 s each on 16 vCPUs (AMD EPYC).", "r²SCAN+rVV10 force constants in VASP, 4 runs (98 to 103 atoms): 1,146 to 1,860 s each on 16 vCPUs (AMD EPYC).", "r²SCAN+rVV10 elastic constants in VASP, 6 runs (98 to 103 atoms): 1,382 to 3,424 s each on 16 vCPUs (AMD EPYC, Intel Xeon).", "HSE06 levels in VASP, 4 runs (98 to 103 atoms): 311 to 562 s each on 16 vCPUs (AMD EPYC, Intel Xeon).", "r²SCAN optical spectrum in VASP, 4 runs (98 to 103 atoms): 703 to 1,565 s each on 16 vCPUs (AMD EPYC, Intel Xeon).", "r²SCAN response to a field in VASP (again, by damped steps, as the Born charges had missed their sum rule) (98 atoms): 4,381 s on 16 vCPUs (AMD EPYC)."]}